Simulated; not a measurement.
{"material": "amorphous SiO₂/largely crystalline HfO₂ with an oxide layer of 75% Ta and 25% Nb", "family": "dipole layers between amorphous silica and largely crystalline hafnia", "design": {"dopant": "Ta", "codopant": "Nb", "share": 25}, "added_cations_1e14_per_cm2": {"Nb": 1.81, "Ta": 5.44}, "method": "Learned potentials made this structure. NEP89 quenched the two films, and PET-MAD relaxed them, and then, with every mass set to 25 u, melted the middle of the stack at 5000 K, held it at 3200 K for 4.5 ps, cooled it to 1400 K in 9 ps and then to 100 K, and relaxed it. r²SCAN at 500 eV (PAW, Γ point, dipole correction) then relaxed it for up to 12 steps, towards 0.12 eV/Å. Atoms tagged 0 stayed where the potentials put them, and those tagged 2 moved as one body. The undoped stacks' and crystalline oxides' values were calculated beforehand in the DFT code, with the same PAW files. A threshold shift is the vacuum step of a blank, which is the same stack with a layer of HfO₂, less this stack's.", "check_against_measurements": "This method missed its check: for six elements, differences between mean shifts were 0.32 V off, where 0.25 was allowed and predicting no change gives 0.44. That supports a large change's direction, and not its size. The other quantities are unchecked. No measured shift was compared for Nb.", "limits": "There is no silicon channel, gate metal or fixed charge, and the layer was put at the interface by hand. The potentials have no explicit long-range electrostatics. PET-MAD's energies favour large dipoles more than r²SCAN's do, so it probably exaggerates differences between layers. The slab's free faces can set its gap. The melt's height is fixed by an assumed volume for each oxide, which the added thickness mostly repeats.", "note": "This is one small glass. Its step scatters from glass to glass by 0.6 to 1.2 V, depending on the layer, so only the mean of many is a prediction. A state's shares are as the DFT code divides it among the atoms, and another division would give other shares.", "zero_of_the_shifts": "The blank only adds HfO₂ to HfO₂, which should shift nothing, yet its vacuum step lies 0.26 ± 0.05 V from that of the stack with no layer, for an unknown cause. So the zero of these shifts is unsure by about that much, and those from the blank were mostly more negative than the measured ones. This layer's mean shift is negative from the blank and positive from the stack with no layer, so the calculation doesn't show which way it moves a threshold.", "threshold_shift_of_all_cells_V": {"mean": -0.196, "standard_error": 0.076, "cells": 127, "mean_from_the_stack_with_no_layer": 0.067}, "r2SCAN": {"vacuum_step_hafnia_less_silica_eV": -0.815, "slab_gap_eV": 2.699, "highest_filled_state_shares": {"O": 0.96, "Si": 0.0, "Hf": 0.04, "Nb": 0.0, "Ta": 0.0}, "lowest_empty_state_shares": {"O": 0.3, "Si": 0.0, "Hf": 0.05, "Nb": 0.6, "Ta": 0.05}, "threshold_shift_V": -0.554, "largest_force_left_eV_per_angstrom": 0.106, "dopants": {"Nb": {"effective_coordination_number": 5.56, "oxygen_bond_angstrom": 1.977, "share_of_its_oxygens_on_Si": 0.0, "share_of_its_oxygens_on_Hf": 0.82}, "Ta": {"effective_coordination_number": 4.78, "oxygen_bond_angstrom": 1.914, "share_of_its_oxygens_on_Si": 0.22, "share_of_its_oxygens_on_Hf": 0.63}}, "Si_O_Si_bridges": 44, "oxygens_on_one_Si": 8, "O_O_bonds": 0}, "structure_from_the_learned_potentials": {"cell_angstrom": [10.5, 10.5, 30.0], "elements": "O O Si O O O O Si Si O O Si O O O Si O O Si Si Si O O Si O O O Si O O Si Si O O O O O Si Si O O O Si Si O O Si O O Si O O O O O O O O O Si O Si Si O O O O Si Si O O Si Hf O O O Hf Hf O O O Hf O Hf O Hf Hf O O Hf Hf O O O O Hf O O O O Hf Hf O Hf Hf O O O O O O O O O Hf Hf Hf Hf O O O O O Hf O O Hf O O O O Hf O O O Hf Hf O O O Hf O O O O Nb O O Ta O O O Nb O Ta Ta O O O Ta Ta O O O Ta O O O O O O O", "tags": "1000101110101100011011011111001100111011010100010001010111100101000010001122121211112122222221222112121221121122111212221221111111121222112212211111111111111111111111111111", "positions_angstrom": [[10.023, 3.194, 10.1], [0.514, 7.755, 8.129], [7.578, 5.099, 6.168], [5.448, 2.96, 7.522], [9.904, 1.102, 11.545], [6.96, 9.418, 5.95], [9.889, 7.202, 13.022], [10.247, 4.563, 10.936], [2.712, 0.499, 9.594], [1.35, 4.02, 5.583], [0.634, 3.318, 19.525], [0.034, 3.964, 6.568], [1.333, 1.307, 9.816], [3.368, 0.023, 10.986], [3.249, 5.728, 5.813], [6.077, 6.374, 8.421], [7.47, 6.648, 5.594], [10.004, 5.883, 9.981], [10.261, 1.58, 10.042], [3.808, 7.034, 6.578], [5.916, 3.071, 10.66], [7.28, 2.69, 9.752], [5.039, 7.69, 5.749], [7.255, 10.489, 12.243], [1.314, 4.631, 11.439], [7.649, 0.051, 10.661], [5.546, 1.453, 10.69], [5.063, 6.745, 11.226], [6.71, 7.757, 7.854], [0.316, 5.029, 7.759], [6.847, 1.082, 9.721], [0.809, 7.968, 12.937], [4.504, 6.445, 7.952], [2.979, 3.756, 7.654], [10.334, 2.944, 16.335], [0.562, 9.408, 12.261], [9.299, 4.721, 12.259], [4.164, 3.02, 8.479], [9.253, 5.801, 13.48], [8.549, 9.784, 12.939], [4.05, 3.232, 5.331], [2.025, 6.202, 9.491], [5.555, 2.891, 5.915], [9.997, 0.021, 12.737], [9.461, 0.794, 8.762], [3.743, 1.508, 8.887], [9.966, 0.881, 7.232], [5.826, 9.768, 12.34], [0.534, 10.145, 6.919], [2.902, 4.169, 6.063], [2.411, 9.718, 8.659], [6.1, 6.293, 10.046], [6.595, 4.036, 5.403], [6.115, 3.766, 12.079], [0.008, 2.388, 6.955], [3.568, 9.345, 13.204], [4.429, 8.192, 10.838], [3.831, 5.698, 11.366], [1.815, 7.149, 12.002], [0.559, 6.25, 8.77], [9.084, 4.483, 6.002], [4.327, 9.505, 11.778], [1.488, 8.949, 7.573], [4.722, 3.776, 9.797], [8.576, 0.774, 6.422], [6.12, 1.372, 5.74], [6.996, 5.216, 7.703], [7.029, 0.372, 6.676], [2.269, 5.905, 11.071], [2.605, 8.134, 6.687], [6.599, 0.377, 8.301], [6.583, 7.89, 6.23], [9.212, 3.688, 20.153], [2.324, 0.039, 19.288], [6.548, 5.456, 24.661], [1.629, 0.208, 22.855], [4.608, 3.658, 20.62], [2.74, 8.955, 23.137], [2.924, 1.959, 20.869], [9.406, 3.707, 22.657], [10.357, 9.481, 16.519], [2.041, 2.036, 18.95], [4.836, 0.184, 18.616], [3.977, 0.102, 20.552], [4.105, 1.958, 24.626], [4.184, 7.252, 20.575], [0.153, 0.205, 24.242], [4.159, 0.209, 22.661], [9.354, 1.958, 24.617], [2.743, 1.958, 23.146], [7.99, 5.456, 23.133], [9.352, 5.461, 24.613], [6.549, 8.951, 24.662], [8.16, 2.166, 20.983], [1.296, 1.956, 24.669], [5.404, 0.203, 24.246], [4.156, 3.705, 22.662], [2.973, 5.492, 21.057], [7.538, 10.214, 18.779], [6.875, 3.704, 22.854], [6.6, 5.464, 18.556], [5.403, 7.203, 24.24], [5.227, 4.679, 14.582], [5.404, 3.704, 24.247], [7.991, 1.955, 23.139], [7.936, 7.133, 19.002], [8.288, 5.384, 20.902], [1.626, 3.706, 22.856], [5.499, 9.044, 20.761], [2.993, 8.863, 21.068], [9.403, 7.205, 22.65], [6.876, 0.205, 22.852], [7.984, 3.39, 15.042], [4.323, 5.458, 17.375], [6.462, 2.947, 13.89], [0.151, 3.706, 24.245], [4.326, 3.785, 16.314], [2.74, 5.458, 23.14], [1.295, 5.459, 24.663], [9.407, 0.21, 22.655], [2.552, 8.43, 16.903], [4.154, 7.204, 22.656], [6.548, 1.952, 24.666], [1.144, 9.339, 18.096], [5.385, 1.708, 20.769], [5.466, 7.58, 18.773], [6.914, 1.553, 19.458], [5.134, 2.115, 15.243], [0.32, 5.625, 20.383], [6.355, 4.176, 16.915], [0.126, 8.25, 19.34], [0.151, 7.206, 24.237], [8.19, 8.729, 21.001], [1.622, 7.206, 22.845], [4.106, 8.954, 24.612], [7.99, 8.955, 23.132], [4.338, 7.407, 17.116], [3.0, 0.308, 15.652], [6.874, 7.205, 22.844], [1.297, 8.953, 24.662], [9.431, 7.126, 20.503], [9.355, 8.957, 24.607], [4.104, 5.459, 24.617], [2.87, 6.94, 18.996], [5.731, 6.933, 12.689], [7.929, 3.036, 16.932], [7.152, 1.379, 13.041], [5.421, 5.6, 20.343], [0.77, 4.485, 15.996], [8.673, 2.286, 18.61], [7.77, 5.994, 14.078], [3.149, 3.871, 19.149], [1.869, 5.341, 19.401], [10.499, 0.705, 14.134], [5.94, 6.4, 14.524], [10.214, 0.766, 16.031], [4.148, 7.307, 14.998], [1.072, 5.423, 17.567], [10.274, 5.334, 14.685], [6.958, 8.709, 19.572], [4.75, 0.719, 16.773], [0.799, 0.962, 17.666], [6.392, 1.738, 17.392], [8.471, 4.619, 18.182], [3.089, 9.059, 14.972], [1.44, 8.25, 14.415], [6.298, 6.909, 16.313], [2.474, 4.078, 15.457], [6.267, 3.579, 19.4], [4.946, 9.406, 16.2], [3.511, 2.183, 17.379], [8.47, 1.119, 16.229]]}, "structure_after_r2SCAN": {"cell_angstrom": [10.5, 10.5, 30.0], "elements": "O O Si O O O O Si Si O O Si O O O Si O O Si Si Si O O Si O O O Si O O Si Si O O O O O Si Si O O O Si Si O O Si O O Si O O O O O O O O O Si O Si Si O O O O Si Si O O Si Hf O O O Hf Hf O O O Hf O Hf O Hf Hf O O Hf Hf O O O O Hf O O O O Hf Hf O Hf Hf O O O O O O O O O Hf Hf Hf Hf O O O O O Hf O O Hf O O O O Hf O O O Hf Hf O O O Hf O O O O Nb O O Ta O O O Nb O Ta Ta O O O Ta Ta O O O Ta O O O O O O O", "tags": "1000101110101100011011011111001100111011010100010001010111100101000010001122121211112122222221222112121221121122111212221221111111121222112212211111111111111111111111111111", "positions_angstrom": [[9.99, 3.134, 10.055], [0.514, 7.755, 8.129], [7.578, 5.099, 6.168], [5.448, 2.96, 7.522], [9.908, 1.015, 11.534], [6.96, 9.418, 5.95], [9.803, 7.038, 13.016], [10.212, 4.499, 10.886], [2.728, 0.486, 9.604], [1.35, 4.02, 5.583], [0.543, 2.869, 19.46], [0.034, 3.964, 6.568], [1.349, 1.286, 9.846], [3.382, -0.052, 10.979], [3.249, 5.728, 5.813], [6.077, 6.374, 8.421], [7.47, 6.648, 5.594], [10.002, 5.858, 9.974], [10.27, 1.535, 10.045], [3.808, 7.034, 6.578], [5.926, 3.012, 10.658], [7.293, 2.648, 9.758], [5.039, 7.69, 5.749], [7.235, 10.306, 12.171], [1.282, 4.51, 11.374], [7.66, -0.03, 10.608], [5.552, 1.398, 10.681], [5.006, 6.619, 11.216], [6.71, 7.757, 7.854], [0.316, 5.029, 7.759], [6.861, 1.046, 9.725], [0.718, 7.803, 12.878], [4.504, 6.445, 7.952], [2.979, 3.756, 7.654], [10.258, 2.56, 16.259], [0.502, 9.224, 12.144], [9.243, 4.6, 12.19], [4.164, 3.02, 8.479], [9.178, 5.623, 13.455], [8.536, 9.616, 12.85], [4.05, 3.232, 5.331], [2.024, 6.159, 9.474], [5.555, 2.891, 5.915], [9.98, -0.139, 12.662], [9.461, 0.794, 8.762], [3.743, 1.508, 8.887], [9.966, 0.881, 7.232], [5.822, 9.56, 12.203], [0.534, 10.145, 6.919], [2.902, 4.169, 6.063], [2.411, 9.718, 8.659], [6.08, 6.246, 10.041], [6.595, 4.036, 5.403], [6.128, 3.653, 12.098], [0.008, 2.388, 6.955], [3.575, 9.167, 13.193], [4.305, 8.034, 10.817], [3.795, 5.543, 11.351], [1.764, 6.988, 11.994], [0.559, 6.25, 8.77], [9.084, 4.483, 6.002], [4.283, 9.356, 11.747], [1.488, 8.949, 7.573], [4.745, 3.74, 9.803], [8.576, 0.774, 6.422], [6.12, 1.372, 5.74], [6.996, 5.216, 7.703], [7.029, 0.372, 6.676], [2.243, 5.784, 11.041], [2.605, 8.134, 6.687], [6.599, 0.377, 8.301], [6.583, 7.89, 6.23], [9.111, 3.198, 20.104], [2.258, -0.427, 19.184], [6.453, 4.949, 24.593], [1.534, -0.299, 22.787], [4.515, 3.179, 20.558], [2.645, 8.448, 23.068], [2.825, 1.477, 20.8], [9.311, 3.199, 22.588], [10.242, 9.101, 16.436], [1.957, 1.583, 18.885], [4.785, -0.196, 18.572], [3.886, -0.371, 20.489], [4.011, 1.451, 24.557], [4.072, 6.779, 20.51], [0.059, -0.303, 24.174], [4.064, -0.299, 22.593], [9.26, 1.45, 24.548], [2.648, 1.45, 23.077], [7.895, 4.948, 23.065], [9.258, 4.953, 24.544], [6.455, 8.444, 24.593], [8.066, 1.665, 20.906], [1.202, 1.449, 24.601], [5.31, -0.305, 24.178], [4.062, 3.198, 22.593], [2.865, 5.018, 20.989], [7.462, 9.754, 18.716], [6.781, 3.196, 22.786], [6.471, 5.015, 18.486], [5.308, 6.696, 24.171], [5.115, 4.38, 14.526], [5.309, 3.197, 24.178], [7.897, 1.448, 23.07], [7.809, 6.666, 18.938], [8.188, 4.89, 20.824], [1.532, 3.199, 22.787], [5.4, 8.575, 20.704], [2.896, 8.385, 20.991], [9.309, 6.697, 22.582], [6.781, -0.303, 22.783], [7.904, 3.099, 15.005], [4.153, 5.038, 17.294], [6.374, 2.702, 13.862], [0.056, 3.198, 24.176], [4.169, 3.4, 16.201], [2.645, 4.95, 23.071], [1.201, 4.951, 24.595], [9.313, -0.298, 22.586], [2.429, 8.055, 16.836], [4.059, 6.696, 22.587], [6.454, 1.445, 24.597], [1.003, 8.914, 18.027], [5.297, 1.244, 20.731], [5.328, 7.13, 18.72], [6.801, 1.096, 19.379], [5.044, 1.77, 15.167], [0.22, 5.168, 20.338], [6.198, 3.732, 16.858], [-0.007, 7.789, 19.254], [0.056, 6.698, 24.168], [8.077, 8.241, 20.936], [1.528, 6.699, 22.776], [4.012, 8.446, 24.543], [7.895, 8.447, 23.063], [4.177, 6.984, 17.081], [2.933, -0.026, 15.644], [6.779, 6.698, 22.776], [1.203, 8.445, 24.593], [9.313, 6.647, 20.426], [9.26, 8.449, 24.538], [4.01, 4.951, 24.548], [2.741, 6.488, 18.933], [5.661, 6.771, 12.681], [7.821, 2.64, 16.871], [7.085, 1.162, 13.003], [5.314, 5.124, 20.274], [0.656, 4.115, 15.891], [8.565, 1.852, 18.536], [7.687, 5.758, 14.049], [3.044, 3.419, 19.102], [1.755, 4.87, 19.344], [10.5, 0.451, 14.088], [5.834, 6.098, 14.487], [10.132, 0.402, 15.976], [4.03, 6.968, 14.94], [0.98, 4.967, 17.5], [10.18, 5.08, 14.636], [6.849, 8.256, 19.503], [4.687, 0.348, 16.721], [0.68, 0.552, 17.635], [6.334, 1.297, 17.294], [8.342, 4.192, 18.089], [3.037, 8.748, 14.928], [1.353, 8.078, 14.345], [6.148, 6.487, 16.305], [2.343, 3.687, 15.319], [6.156, 3.107, 19.316], [4.853, 9.026, 16.167], [3.447, 1.802, 17.335], [8.384, 0.752, 16.104]]}, "run_times": ["melt and quench of 2 cells with the learned potential PET-MAD, 64 runs (172 atoms): 3,466 to 6,627 s each on 4 vCPUs (AMD EPYC, Intel Xeon).", "r²SCAN relaxation, 128 runs (172 atoms): 137 to 808 s each on 16 vCPUs (AMD EPYC, Intel Xeon).", "HSE06 single point, 4 runs (172 atoms): 474 to 618 s each on 16 vCPUs (AMD EPYC)."]}